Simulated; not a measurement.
{"formula": "Ti6Ir5Ga", "space_group": "C2/m", "property": "Mössbauer parameters", "of": {"nucleus": "193Ir"}, "method": {"name": "r²SCAN", "program": "dft", "known_error": "These runs use the DFT code's usual PAW data, as the ground state did."}, "notes": ["The hyperfine field rests on the calculated magnetic order, leaves out its orbital and dipolar parts, which can be as large, and isn't given as a value. It has hardly been tested at this nucleus, and may be several times off.", "Spin–orbit coupling is left out, which can move the gradients at and beside Ir. In our tests it moved some heavy elements' by next to nothing, and Bi's in Bi₂Se₃ by over half.", "The gradients are those of the magnetic state, whose order, uneven filling of the orbitals or slight distortion can give a site a gradient or an asymmetry that the structure's symmetry forbids.", "The remaining notes are on the crystal's structure and ground state.", "r²SCAN can give a metal moments that are too large, or that the real one lacks, and can choose the wrong order."], "values": {"sites": {"Ir1": {"isomer_shift_mm_per_s": 1.24, "quadrupole_splitting_mm_per_s": -0.63, "Vzz_1e21_V_per_m2": -4.09, "asymmetry": 0.11, "Vzz_axis": "at 86° to its shortest bond (to Ti)", "contact_hyperfine_field_T": null}, "Ir2": {"isomer_shift_mm_per_s": 1.33, "quadrupole_splitting_mm_per_s": -0.83, "Vzz_1e21_V_per_m2": -5.4, "asymmetry": 0.07, "Vzz_axis": "at 80° to its shortest bond (to Ti)", "contact_hyperfine_field_T": null}, "Ir3": {"isomer_shift_mm_per_s": 1.49, "quadrupole_splitting_mm_per_s": -1.95, "Vzz_1e21_V_per_m2": -12.0, "asymmetry": 0.57, "Vzz_axis": "at 60° to its shortest bond (to Ti)", "contact_hyperfine_field_T": null}}, "mean_isomer_shift_mm_per_s": 1.38}, "structure": {"cell": {"a": 13.7, "b": 5.934, "c": 4.528, "beta": 101.92}, "sites": [["Ti", "4g", 0, 0.2495, 0], ["Ti", "8j", 0.1759, 0.248, 0.6334], ["Ir", "2c", 0, 0, 0.5], ["Ir", "4i", 0.158, 0, 0.117], ["Ir", "4i", 0.3443, 0, 0.8926], ["Ga", "2d", 0, 0.5, 0.5]], "relaxed_in": "r²SCAN", "starting_structure": "a calculated one from the Alexandria database"}, "ground_state": {"method": "r²SCAN", "program": "dft", "energy_above_hull_meV_per_atom": 10, "magnetic_order": "antiferromagnetic"}, "notes_on_the_results": {"notes": ["The parameters are for atoms at rest. Velocities are for the γ ray of 73 keV. The splitting has the sign of eQVzz, for the ground level's tabulated quadrupole moment Q of +751 mb (Stone, IAEA, INDC(NDS)-0833, 2021). A site's number counts its element's sites in the structure's order.", "At Ir1 the calculation gives a contact hyperfine field of zero.", "At Ir2 the calculation gives a contact hyperfine field of size 13.5 T.", "At Ir3 the calculation gives a contact hyperfine field of size 9.1 T.", "By Löwdin's projections in the DFT code, Ir1's d orbitals hold 7.95 electrons, and dxy + dx²−y² − (dxz + dyz)/2 − dz² is −0.05, with z along the axis of Vzz; Ir2's d orbitals hold 7.99 electrons, and dxy + dx²−y² − (dxz + dyz)/2 − dz² is −0.05, with z along the axis of Vzz; Ir3's d orbitals hold 7.97 electrons, and dxy + dx²−y² − (dxz + dyz)/2 − dz² is −0.09, with z along the axis of Vzz. These counts move charge from anions to cations, so they compare only between sites with like neighbours, and to about 0.03 electron. A positive imbalance makes Vzz more positive, but uneven p orbitals, which aren't counted, often outweigh it.", "The isomer shift is against Ir metal, from the density at the nucleus by a straight line that is fitted to the measured shifts of 7 sites. So few sites make the known error itself unsure, and five of them are complex ions, which we calculated in salts of our own choice."]}, "run_times": {"this_property": ["r²SCAN single point with electric field gradients (24 atoms, 525 k-points, spin-polarised): 8.1 min on 16 vCPUs (Intel Xeon).", "r²SCAN single point with electric field gradients on a coarser k-mesh as a check (24 atoms, 288 k-points, spin-polarised): 2.5 min on 16 vCPUs (Intel Xeon).", "r²SCAN single point (24 atoms, 288 k-points, spin-polarised): 1.8 min on 16 vCPUs (AMD EPYC).", "Together these used 3.3 vCPU-hours."]}}